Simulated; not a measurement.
{"formula": "Tl2CdBr2F2", "space_group": "I4/mmm", "property": "effective masses", "method": {"name": "r²SCAN+rVV10 without spin–orbit coupling or phonons, as the bare bands' conductivity masses, averaged over each edge's carriers at 300 K", "program": "The DFT code and BoltzTraP2 26.3.1", "known_error": "In our tests against HSE06 with spin–orbit coupling, r²SCAN's mean masses were 8% off for the electrons of 12 semiconductors and 13% off for the holes of nine, which were mostly too light."}, "notes": ["A carrier's mass is the harmonic mean over directions.", "The distance to the next band is the least at one k-point, among the states within 0.1 eV of the edge.", "Spin–orbit coupling on its heavy atoms can change the masses markedly.", "Coordinates of k are in the reciprocal axes of the conventional cell.", "The remaining notes are on the crystal's structure and ground state.", "Without spin–orbit coupling, the gap in r²SCAN+rVV10 of a halide of Tl or Pb is typically about 10% too narrow.", "With spin–orbit coupling a gap in r²SCAN+rVV10 is usually too narrow, so it needn't be nearer the real one than the gap without."], "structure": {"cell": {"a": 4.557, "c": 16.041}, "sites": [["Tl", "4e", 0, 0, 0.3788], ["Cd", "2a", 0, 0, 0], ["Br", "4e", 0, 0, 0.1687], ["F", "4c", 0, 0.5, 0]], "relaxed_in": "r²SCAN+rVV10", "starting_structure": "a calculated one from the Alexandria database"}, "values": {"electron_mass_mₑ": 0.4, "electron_masses_by_direction_mₑ": {"in the ab plane": 0.75, "along c": 0.21}, "electron_density_of_states_mass_mₑ": 0.49, "effective_density_of_conduction_states_at_300_K_per_cm3": 8.5e+18, "conduction_bottom_at": "zone-boundary point k = (0, 0, 1)", "distance_to_the_next_conduction_band_eV": 3.24, "hole_mass_mₑ": 0.82, "hole_masses_by_direction_mₑ": {"in the ab plane": 0.56, "along c": 9.0}, "hole_density_of_states_mass_mₑ": 3.0, "effective_density_of_valence_states_at_300_K_per_cm3": 1.3e+20, "valence_top_at": "near k = (0.46, 0, 1)", "distance_to_the_next_valence_band_eV": 0.05}, "ground_state": {"method": "r²SCAN+rVV10", "program": "dft", "energy_above_hull_meV_per_atom": 22, "magnetic_order": "none"}, "run_times": {"this_property": ["r²SCAN+rVV10 single point with band energies, 3 runs (7 atoms, 75 k-points): from 6 s (bands at 1 k-point) to 23 s (bands at 113 k-points) on 4 vCPUs (Intel Xeon), summing to 44 s.", "r²SCAN+rVV10 single point with band energies, 4 runs (7 atoms, 75 k-points): from 6 s (bands at 253 k-points) to 9 s (bands at 320 k-points) on 16 vCPUs (Intel Xeon), summing to 32 s.", "BoltzTraP2, band interpolation and Boltzmann transport (7 atoms, 3 bands, 569 irreducible k-points): 22 s on 4 vCPUs (AMD EPYC).", "Together these used 13 vCPU-minutes."]}}